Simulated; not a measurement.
{"formula": "Cs2PdBrCl5", "space_group": "I4mm", "property": "orbital make-up of the electronic states", "method": {"name": "r²SCAN+rVV10, with Löwdin's projections of the states", "program": "our DFT code", "known_error": "In our tests on 61 crystals, our DFT code and VASP agreed within 0.05 eV on a centre and 1 point on a share nine times in ten, but another choice of orbitals often changes a share by 10 to 60% of itself, and typically moves a centre by 0.1 eV, or by 0.3 for an early metal's d and 0.7 for a metal's p."}, "notes": ["Our DFT code projects the states on free atoms' orbitals, made orthogonal by Löwdin's method, and our own script averages over energy, so counts and shares are approximate.", "A shell's centre is the mean energy of the middle 80% of its filled states, over all its element's atoms, and its marks are the means around their 10% and 90% points. Its count includes its share of the bonds, so a formally empty shell has one too.", "Energies are from the valence-band top, and states are counted down to −12 eV, or −17 for Cs 5p, Br 4p and Cl 3p. A shell may have gaps between its marks, so its centre is a mean and needn't be a level. Weight in a distant band can pull a mark far out, and the centre too.", "The shares of the highest filled and the lowest empty state are means over any states that are degenerate with them. Those within 0.3 eV can differ, since a flatter band nearby can outweigh that state.", "The rest of the states lies in shells that aren't named, such as most elements' outer s, or in no orbital, as between the atoms. Most metals' empty p shells aren't projected on, so their neighbours' counts and shares take in part of that weight.", "The empty d shell of Cs isn't projected on, so the other atoms' shares take in part of that weight.", "These states are calculated without spin–orbit coupling, which would split Br 4p and Cs 5p.", "The remaining notes are on the crystal's structure and ground state.", "In our tests on compounds of Rh, Ir, Pd, Pt or Au with oxygen or a halogen, the gap in r²SCAN+rVV10 was typically 30 to 50% narrower than HSE06's, which may itself be too wide."], "structure": {"cell": {"a": 7.291, "c": 9.972}, "sites": [["Cs", "4b", 0, 0.5, 0], ["Pd", "2a", 0, 0, 0.2502], ["Br", "2a", 0, 0, 0.0023], ["Cl", "2a", 0, 0, 0.4862], ["Cl", "8c", 0.2266, 0.2266, 0.2499]], "relaxed_in": "r²SCAN+rVV10", "starting_structure": "a calculated one from the Alexandria database"}, "values": {"filled_shells": {"Cs 5p": {"electrons_per_atom": 6.0, "centre_eV": -5.86, "lower_mark_eV": -6.0, "upper_mark_eV": -5.3}, "Pd 4d": {"electrons_per_atom": 8.3, "centre_eV": -3.46, "lower_mark_eV": -4.6, "upper_mark_eV": -0.7}, "Br 4p": {"electrons_per_atom": 5.4, "centre_eV": -1.1, "lower_mark_eV": -3.6, "upper_mark_eV": -0.2}, "Cl 3p": {"electrons_per_atom": 5.4, "centre_eV": -1.52, "lower_mark_eV": -4.0, "upper_mark_eV": -0.5}}, "shares_within_0.3_eV_of_the_valence_band_top_percent": {"Br 4p": 55, "Cl 3p": 42, "Pd 4d": 2, "the rest": 1}, "shares_within_0.3_eV_of_the_conduction_band_bottom_percent": {"Cl 3p": 46, "Pd 4d": 35, "Br 4p": 14, "the rest": 5}, "shares_of_the_highest_filled_state_percent": {"Br 4p": 55, "Cl 3p": 45, "the rest": 1}, "shares_of_the_lowest_empty_state_percent": {"Pd 4d": 36, "Cl 3p": 36, "Br 4p": 22, "the rest": 6}}, "ground_state": {"method": "r²SCAN+rVV10", "program": "our DFT code", "energy_above_hull_meV_per_atom": 2, "magnetic_order": "none"}, "notes_on_the_results": {"notes": ["The highest energy at which Cs 5p holds most of the states is −5.68 eV, and the next band begins 0.95 eV above that."]}, "run_times": {"this_property": ["Our DFT code, r²SCAN+rVV10 single point with density of states (9 atoms, 5×5×5 k-mesh, 11×11×11 k-mesh for the density of states): 23 s on 16 vCPUs (Intel Xeon)."]}}